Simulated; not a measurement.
{"formula": "Ca2Pd3Sn", "space_group": "R-3m", "property": "electric field gradients and quadrupole couplings", "method": {"name": "r²SCAN", "program": "our DFT code", "known_error": "In our tests on 74 crystals, 83 quadrupole couplings of various elements lay typically 10% from the measured ones, and within 25% four times in five, though small ones can be far off."}, "notes": ["The gradients are for atoms at rest. Vzz is the tensor's principal value of largest size. A coupling is the size of eQVzz/h, for the isotope's tabulated quadrupole moment Q (Stone, IAEA, INDC(NDS)-0833, 2021).", "Spin–orbit coupling is left out, which can move the gradients at and beside Sn. In our tests it moved some heavy elements' by next to nothing, and Bi's in Bi₂Se₃ by over half.", "The gradient at Pd is what is left of large parts that cancel. In our repeats of gradients over 0.3 × 10²¹ V/m² that passed our other checks, our DFT code's and VASP's sizes differed by over a quarter at 3 of 36 sites of Pd and 12 of 55 of Pt."], "caution": "Some of these results are doubtful; see the notes after them.", "values": {"sites": {"Ca": {"Vzz_1e21_V_per_m2": 0.39, "asymmetry": 0.0, "Vzz_axis": "along c (towards a neighbouring Ca)", "isotope": "43Ca", "quadrupole_coupling_size_MHz": 0.385, "highest_NQR_line_MHz": 0.082}, "Pd": {"Vzz_1e21_V_per_m2": -7.69, "asymmetry": 0.36, "isotope": "105Pd", "quadrupole_coupling_size_MHz": 123, "highest_NQR_line_MHz": 35.9}, "Sn": {"Vzz_1e21_V_per_m2": -2.04, "asymmetry": 0.0}}}, "structure": {"cell": {"a": 5.725, "c": 12.854}, "sites": [["Ca", "6c", 0, 0, 0.3725], ["Pd", "9d", 0.5, 0, 0.5], ["Sn", "3a", 0, 0, 0]], "relaxed_in": "r²SCAN", "starting_structure": "a calculated one from the Open Quantum Materials Database"}, "ground_state": {"method": "r²SCAN", "program": "our DFT code", "energy_above_hull_meV_per_atom": 0, "magnetic_order": "none"}, "notes_on_the_results": {"notes": ["At Pd and Sn, a coarser mesh of k-points may change the gradient by up to a quarter, or by 0.04 × 10²¹ V/m² where it is small."]}, "run_times": {"this_property": ["Our DFT code, r²SCAN single point with electric field gradients (6 atoms, 15×15×15 k-mesh): 13 s on 16 vCPUs (AMD EPYC).", "Our DFT code, r²SCAN single point with electric field gradients (6 atoms, 12×12×12 k-mesh): 24 s on 4 vCPUs (AMD EPYC).", "Together these used 5.1 vCPU-minutes."]}}